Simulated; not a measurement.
{"formula": "Ba4Cu6F19", "space_group": "I23", "property": "magnetic moments under pressure", "method": {"name": "r²SCAN, from cells of slightly less and more volume with the shape and atoms relaxed, at 0 K", "program": "dft", "known_error": "In our tests of r²SCAN on three strongly magnetic metals, the net moment's fall with pressure was within 12% of the measured one in two of them, but three times too small in YFe₂, and in 29 crystals whose d ln m/d ln V was 1 or more, another meta-GGA found no magnetic order in half, and typically differed by a factor of two in the rest."}, "notes": ["The remaining notes are on the crystal's structure and ground state.", "Without a U, r²SCAN can turn an insulating oxide or halide with moments into a metal.", "r²SCAN can give a metal moments that are too large, or that the real one lacks, and can choose the wrong order."], "caution": "Some of these results are doubtful; see the notes after them.", "values": {"log_moment_slope_with_log_volume": -0.01, "hydrostatic_bulk_modulus_GPa": 67.6}, "structure": {"cell": {"a": 9.409}, "sites": [["Ba", "8c", 0.1654, 0.1654, 0.1654], ["Cu", "12e", 0.1614, 0.5, 0], ["F", "2a", 0, 0, 0], ["F", "12d", 0.3381, 0, 0], ["F", "24f", 0.0379, 0.3007, 0.6718]], "relaxed_in": "r²SCAN", "starting_structure": "a calculated one from the Alexandria database"}, "ground_state": {"method": "r²SCAN", "program": "dft", "energy_above_hull_meV_per_atom": 21, "magnetic_order": "ferromagnetic"}, "notes_on_the_results": {"notes": ["With 2% less and more volume (steps of 0.02 in ln V), and the shape and atoms relaxed, in the same magnetic order, the pressure changes by +1.41 and −1.29 GPa, which is a bulk modulus of 67.6 GPa.", "The integral of the spin density's size, which is 0.18 μB per atom, changes by +0.02% when squeezed and by −0.01% when stretched, so d ln m/d ln V is −0.01. The net moment doesn't change.", "Its elastic constants didn't settle whether the structure is mechanically stable, and these results are for it with its symmetry kept.", "The remaining notes are on the crystal's structure and ground state.", "The ground state's Fermi level lies about 0.2 eV above a gap of about 0.7 eV, with 1 electron between them for every 29 atoms."]}, "run_times": {"this_property": ["r²SCAN relaxation in a fixed cell, 3 runs (29 atoms, 6×6×6 k-mesh, spin-polarised): from 68 s (4 steps) to 2.3 min (5 steps) on 16 vCPUs (Intel Xeon), summing to 5.5 min."]}}